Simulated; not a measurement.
{"formula": "La2Si2O7", "space_group": "P-1", "property": "quasiparticle band gap", "method": {"name": "G₀W₀ from r²SCAN with the DFT code's correction for the incomplete basis and the self-energy's off-diagonal terms, without phonons or spin–orbit coupling, but for the values that name the coupling", "program": "The DFT code, with the basis correction and the off-diagonal terms from", "known_error": "In our tests on 3 compounds of La or Th, G₀W₀ from r²SCAN with the basis correction and the off-diagonal terms missed 3 measured band gaps by 0.4 eV on average (by 7% in the median) and by 0.6 at worst, and was always too wide. Spin–orbit coupling was included in those tests."}, "notes": ["The quasiparticles' weights and the gaps between the same states are interpolated between the mesh's points, where other states can leak into them, and so are only rough.", "For the gap with spin–orbit coupling, each band edge is moved as the coupling moves it in r²SCAN.", "Excitons absorb light below this gap: by some tens of meV in a covalent semiconductor, by up to several tenths of an eV in an oxide, and by 1 to 4 eV where molecular ions or separate groups, such as NO₂⁻ or VO₄³⁻, hold them.", "Coordinates of k are in the reciprocal axes of the conventional cell."], "values": {"band_gap_eV": 7.73, "gap_type": "indirect, but nearly direct", "valence_top_at": "near k = (0.05, 0.15, −0.35)", "conduction_bottom_at": "Γ", "least_direct_gap_eV": 7.76, "least_direct_gap_at": "Γ", "numerical_error_eV": 0.26, "quasiparticle_weight_at_valence_top": 0.78, "quasiparticle_weight_at_conduction_bottom": 0.82, "gap_between_the_same_states_in_r²SCAN_eV": 6.12, "gap_between_the_same_states_with_bare_exchange_eV": 18.3, "band_gap_with_spin_orbit_eV": 7.7, "least_direct_gap_with_spin_orbit_eV": 7.73}, "structure": {"cell": {"a": 6.82, "b": 6.875, "c": 12.517, "alpha": 82.84, "beta": 88.3, "gamma": 88.88}, "sites": [["La", "2i", 0.0809, 0.3337, 0.1558], ["La", "2i", 0.2377, 0.7152, 0.3517], ["La", "2i", 0.3226, 0.2631, 0.8615], ["La", "2i", 0.3692, 0.8671, 0.6394], ["Si", "2i", 0.1625, 0.8141, 0.0885], ["Si", "2i", 0.1634, 0.1942, 0.4118], ["Si", "2i", 0.2268, 0.3956, 0.6068], ["Si", "2i", 0.4302, 0.7844, 0.8962], ["O", "2i", 0.0037, 0.3266, 0.9517], ["O", "2i", 0.0182, 0.8663, 0.6546], ["O", "2i", 0.0608, 0.9817, 0.1499], ["O", "2i", 0.0766, 0.4155, 0.7086], ["O", "2i", 0.0926, 0.2832, 0.5242], ["O", "2i", 0.2937, 0.6384, 0.8385], ["O", "2i", 0.2974, 0.3521, 0.3363], ["O", "2i", 0.2995, 0.9035, 0.9827], ["O", "2i", 0.3035, 0.5971, 0.5423], ["O", "2i", 0.3085, 0.67, 0.1655], ["O", "2i", 0.3072, 0.0053, 0.447], ["O", "2i", 0.3804, 0.3151, 0.045], ["O", "2i", 0.4026, 0.2505, 0.6531], ["O", "2i", 0.4886, 0.9621, 0.8039]], "relaxed_in": "r²SCAN", "starting_structure": "a measured one from the Crystallography Open Database"}, "ground_state": {"method": "r²SCAN", "program": "dft", "energy_above_hull_meV_per_atom": 0, "band_gap_eV": 5.37, "magnetic_order": "none"}, "notes_on_the_results": {"notes": ["At their nearest, the two edges' k-points lie 0.24 Å⁻¹ apart.", "Other k-points, in another valley or along a flat band, lie so near an edge in energy that whether the gap is direct is too close to tell. Taken at face value, the valence band is 0.02 eV lower at a point near k = (0.17, 0.25, 0.25) than at a point near k = (0.05, 0.15, −0.35), and the conduction band is 0.07 eV higher at the zone-boundary point k = (0, 0, 0.5) than at Γ.", "In r²SCAN the conduction-band bottom lies elsewhere, at the zone-boundary point k = (0.5, 0, 0). G₀W₀ puts the band there 0.22 eV above its own bottom.", "G₀W₀ changes the order of the bands at the bottom's k-point: another state there starts 0.74 eV lower in r²SCAN, but G₀W₀ lifts it further.", "On 12 k-points, with the screening and the empty bands cut off at 100 eV, G₀W₀'s gap is an unconverged 8.55 eV between the two states that form the edges with the basis correction, but before the bands mix. Extrapolating the mesh, from 4 and 12 points, changes that by −0.01 eV. The DFT code's own correction for the incomplete basis, taken from two further runs on that finer mesh, one without it and one with it and with the program's own choice of bands and screening cutoff, changes it by +0.20 eV. The self-energy's off-diagonal terms, which let the bands mix, are from one more run on that mesh, with more bands, and change the gap by −1.01 eV. An edge lies between the mesh's points, where the correction is interpolated. The numerical error is about ±0.26 eV, mostly from the basis. The basis's share of that error isn't measured for this crystal, but is taken as 40% of the correction, and at least 0.25 eV. That of the mixing is taken as 1% of the gap.", "Leaving out phonons usually makes so wide a gap wider than the real one, but G₀W₀ itself can fall short here, and the two errors then partly cancel: against measured gaps with the phonons' narrowing removed, G₀W₀ from r²SCAN (with an extrapolated basis) was 0.3 eV too narrow in MgO and 0.9 in LiF.", "r²SCAN can mix the empty f levels of La with the d levels, which the off-diagonal terms can undo.", "The weights Z, the gaps between the same states and any remark on the bands' order are for the states before they mix.", "The compact f levels of La converge very slowly with the basis in GW, so where they form a band edge, the gap rests on the DFT code's correction for that basis, and may be off by a few tenths of an eV.", "The quasiparticle equation is linearised, but for the off-diagonal terms' effect, which is the difference between its roots with and without them. The weights Z are from the runs without the basis correction.", "The DFT code gives the quasiparticle levels and their correction for the basis, and our own scripts extrapolate them in k-points and interpolate them onto a denser mesh of k-points."]}, "run_times": {"this_property": ["G₀W₀@r²SCAN quasiparticle energies with their ground state (44 atoms, 4 k-points, 1,466 bands, 100 eV screening cutoff): 47 s on 16 vCPUs (AMD EPYC).", "G₀W₀@r²SCAN quasiparticle energies with their ground state (44 atoms, 12 k-points, 1,466 bands, 100 eV screening cutoff): 3.0 min on 60 vCPUs (Intel Xeon).", "r²SCAN single point with band energies, 2 runs (44 atoms, 16 k-points): 10 s (bands at 3 k-points) and 13 s (bands at 6 k-points) on 16 vCPUs (AMD EPYC).", "G₀W₀@r²SCAN quasiparticle energies without the basis correction, with their ground state (44 atoms, 12 k-points, 1,466 bands, 100 eV screening cutoff): 2.6 min on 16 vCPUs (Intel Xeon).", "G₀W₀@r²SCAN quasiparticle energies with the basis correction, with their ground state (44 atoms, 12 k-points, 1,041 bands, 100 eV screening cutoff): 3.0 min on 16 vCPUs (Intel Xeon).", "G₀W₀@r²SCAN quasiparticle energies with the basis correction and off-diagonal terms, with their ground state (44 atoms, 12 k-points, 1,276 bands, 100 eV screening cutoff): 39 min on 16 vCPUs (Intel Xeon).", "r²SCAN+SOC single point with band energies (44 atoms, 16 k-points, with a search for the band edges over many further k-points): 85 s on 16 vCPUs (AMD EPYC).", "Together these used 16 vCPU-hours."]}}